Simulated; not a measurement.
{"formula": "LaYRuPd", "space_group": "F-43m", "property": "relaxed structure and formation energy", "method": {"name": "r²SCAN", "program": "dft", "known_error": "On alloys and other crystals with few anions or none in our tests, it missed measured formation enthalpies by 0.05 eV per atom and volumes by 1.5% on average. Its competing phases and elements may have used any of our builds. Put on one zero, their energies agreed within 0.13 meV per atom in nine of ten, but about one magnetic run in fifty ended in another state."}, "notes": ["A learned potential took the relaxation's first steps, and DFT finished it. No distortion of lower symmetry was looked for, except any that an order of spins or orbitals brings, so the crystal may be unstable against one.", "The hull is built from a list of measured and predicted phases of these elements, in the same method. Most of those were relaxed by a learned potential and then loosely by DFT, which in a few left the potential's cell as it was.", "In our tests the cohesive energies of 22 transition metals missed by 0.4 eV per atom on average, and a compound carries its elements' errors in proportion.", "The states at the Fermi level are averaged over about 0.1 eV.", "Our list of phases has no other structure of this formula, so none was compared."], "structure": {"cell": {"a": 7.052}, "sites": [["La", "4a", 0, 0, 0], ["Y", "4b", 0.5, 0.5, 0.5], ["Ru", "4c", 0.25, 0.25, 0.25], ["Pd", "4d", 0.75, 0.75, 0.75]], "relaxed_in": "r²SCAN", "before_relaxation": {"source": "a calculated one from the Alexandria database", "space_group": "F-43m", "cell": {"a": 7.083}, "sites": [["La", "4a", 0, 0, 0], ["Y", "4b", 0.5, 0.5, 0.5], ["Ru", "4c", 0.25, 0.25, 0.25], ["Pd", "4d", 0.75, 0.75, 0.75]]}}, "values": {"formation_energy_eV_per_atom": -0.5, "energy_above_hull_meV_per_atom": 115, "cohesive_energy_eV_per_atom": 5.11, "band_gap_eV": 0.0, "states_at_fermi_level_per_eV_per_atom": 0.57, "unenhanced_sommerfeld_coefficient_mJ_per_K2_per_mol_of_atoms": 1.35, "density_g_per_cm3": 8.24, "volume_Å3_per_atom": 21.92, "magnetic_order": "none", "dimensions_of_bonding": 3, "is_polar": false, "nearest_neighbours_Å": {"La–Pd": 3.05, "Y–Ru": 3.05}, "neighbours": {"La": "4 Pd at 3.05 Å, 4 Ru at 3.05 Å and 6 Y at 3.53 Å", "Y": "4 Ru at 3.05 Å, 4 Pd at 3.05 Å and 6 La at 3.53 Å", "Ru": "4 Y at 3.05 Å, 4 La at 3.05 Å and 6 Pd at 3.53 Å", "Pd": "4 La at 3.05 Å, 4 Y at 3.05 Å and 6 Ru at 3.53 Å"}, "lowest_mixture_of_other_formulas": [{"formula": "Y2RuPd", "space_group": "P4/mmm", "share_of_atoms": 0.4, "formation_energy_eV_per_atom": -0.666, "structure_is_from": "OQMD"}, {"formula": "LaPd", "space_group": "Cmcm", "share_of_atoms": 0.3, "formation_energy_eV_per_atom": -0.844, "structure_is_from": "the Materials Project"}, {"formula": "La2Ru", "space_group": "Pnma", "share_of_atoms": 0.15, "formation_energy_eV_per_atom": -0.319, "structure_is_from": "OQMD"}, {"formula": "YRu2", "space_group": "P6_3/mmc", "share_of_atoms": 0.15, "formation_energy_eV_per_atom": -0.314, "structure_is_from": "the Materials Project"}], "energy_above_that_mixture_meV_per_atom": 115}, "notes_on_the_results": {"notes": ["The formation energy is relative to double hcp La, hcp Y (ferromagnetic in r²SCAN, unlike the real metal; the moments lower that metal by about 40 meV per Y atom), hcp Ru and fcc Pd (ferromagnetic in r²SCAN, unlike the real metal; the moments lower that metal by about 10 meV per Pd atom).", "No lower state came from starting with parallel or opposed spins."]}, "run_times": {"relaxation_and_ground_state": ["The learned potential PET-MAD, first guess at the structure, which DFT may not use (4 atoms): 11 s on 4 vCPUs (Intel Xeon).", "r²SCAN single point, 9 runs: from 5 s (4 atoms, 432 k-points, light settings) to 40 s (8 atoms, 216 k-points, spin-polarised, light settings) on 4 vCPUs (Intel Xeon), summing to 2.1 min.", "r²SCAN relaxation, 2 runs (4 atoms, 4 steps): 10 s (432 k-points) and 16 s (13×13×13 k-mesh) on 4 vCPUs (Intel Xeon).", "r²SCAN single point with band energies (4 atoms, 8×8×8 k-mesh, bands at 96 k-points): 8 s on 4 vCPUs (Intel Xeon).", "Together these used 11 vCPU-minutes."]}}